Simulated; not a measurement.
{"formula": "C10H10O4", "space_group": "P-1", "property": "band gap", "method": {"name": "HSE06, without phonons or spin–orbit coupling, but for the values that name the coupling", "program": "dft", "known_error": "In our tests on crystals of molecules or rare-gas atoms, HSE06's gap was 2 to 4.6 eV narrower than our G₀W₀'s and 3.8 narrower than one measured band gap, though 0.3 above one edge of absorption."}, "notes": ["HSE06's band edges were sought on its k-mesh, at points where the ground state's bands lie at or near their edges, and where its own levels pointed to a narrower gap. So a place that symmetry doesn't fix is usually taken from those bands, and is only rough.", "Coordinates of k are in the reciprocal axes of the conventional cell."], "structure": {"cell": {"a": 5.907, "b": 7.868, "c": 9.902, "alpha": 76.4, "beta": 81.61, "gamma": 75.22}, "sites": [["C", "2i", 0.0444, 0.3132, 0.3998], ["C", "2i", 0.0618, 0.0349, 0.7738], ["C", "2i", 0.0754, 0.1513, 0.3418], ["C", "2i", 0.0941, 0.8703, 0.7355], ["C", "2i", 0.1334, 0.8261, 0.2591], ["C", "2i", 0.274, 0.012, 0.3713], ["C", "2i", 0.2839, 0.2547, 0.985], ["C", "2i", 0.3047, 0.8504, 0.3305], ["C", "2i", 0.3017, 0.7214, 0.7801], ["C", "2i", 0.3817, 0.3303, 0.0827], ["H", "2i", 0.1052, 0.3297, 0.966], ["H", "2i", 0.1528, 0.7, 0.2274], ["H", "2i", 0.192, 0.0535, 0.8315], ["H", "2i", 0.1803, 0.4178, 0.5164], ["H", "2i", 0.2883, 0.1129, 0.0279], ["H", "2i", 0.2465, 0.5983, 0.8327], ["H", "2i", 0.396, 0.2633, 0.8867], ["H", "2i", 0.4044, 0.0328, 0.4276], ["H", "2i", 0.4275, 0.6901, 0.6921], ["H", "2i", 0.4587, 0.7438, 0.3563], ["O", "2i", 0.1355, 0.5649, 0.6086], ["O", "2i", 0.222, 0.3145, 0.4659], ["O", "2i", 0.2928, 0.4706, 0.1203], ["O", "2i", 0.4151, 0.7775, 0.8758]], "relaxed_in": "r²SCAN+rVV10", "starting_structure": "a measured one from the Crystallography Open Database"}, "values": {"band_gap_eV": 4.49, "gap_type": "indirect, but nearly direct", "valence_top_at": "zone-boundary point k = (0.5, 0.5, 0.5)", "conduction_bottom_at": "near k = (0.38, 0.05, −0.04)", "least_direct_gap_eV": 4.51, "least_direct_gap_at": "zone-boundary point k = (0.5, 0, 0.5)", "band_gap_with_spin_orbit_eV": 4.49}, "ground_state": {"method": "r²SCAN+rVV10", "program": "dft", "energy_above_hull_meV_per_atom": 177, "band_gap_eV": 3.71, "magnetic_order": "none"}, "notes_on_the_results": {"notes": ["Spin–orbit coupling doesn't change the gap in r²SCAN on this structure, and so is taken not to change HSE06's.", "The remaining notes are on the crystal's structure and ground state.", "Its volume ends 6% smaller than in the measured structure from which it began. The calculation leaves out thermal and zero-point expansion."]}, "run_times": {"this_property": ["HSE06 single point with band energies (48 atoms, 18 k-points, bands at 8 k-points): 36 s on 16 vCPUs (Intel Xeon).", "r²SCAN single point, 2 runs (48 atoms): 7 s (100 k-points) and 11 s (24 k-points) on 16 vCPUs.", "r²SCAN single point with band energies, 2 runs (48 atoms, 24 k-points): 17 s (bands at 60 k-points) and 24 s (bands at 118 k-points) on 16 vCPUs (Intel Xeon).", "r²SCAN+SOC single point with band energies (48 atoms, 24 k-points, with a search for the band edges over many further k-points): 10 s on 16 vCPUs (AMD EPYC).", "Together these used 28 vCPU-minutes.", "Of these, the runs added for a study of the band edges with spin–orbit coupling (methods run: r²SCAN, r²SCAN+SOC) used 18 vCPU-minutes.", "A calculation may also rest on runs that weren't added for it."]}}